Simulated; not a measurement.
{"material": "amorphous P₀.₉Er₀.₁O₂.₄ on Si", "family": "amorphous insulators on silicon, germanium and other cubic channels", "design": {"channel": "Si", "host": "P", "guest": "Er", "share": 0.1, "nitrogen": 0}, "what": "one cell of amorphous P₀.₉Er₀.₁O₂.₄", "formula": "Er3O77P29", "method": "Quenched from the melt with the learned potential PET-MAD, which also gave the vibrations, and relaxed with its cell in r²SCAN (our DFT code). The gap with vibrations is from one snapshot, so its difference from the gap at rest is noisy. A gap is at Γ. It passes over one filled level for every 20 anions, and up to as many empty ones that are spread over fewer than ten atoms. The optical permittivity is from r²SCAN in VASP.", "check_against_measurements": {"summary": "This method failed its check, against internal photoemission from one group on 12 channels and photoemission from seven groups on silicon. Between channels, a change in the insulator's conduction edge over the channel's valence edge was 0.68 eV off (root mean square), where 0.5 was allowed and predicting no change gives 0.70. A change of insulator was 0.69 eV off for electrons, against 0.64, and 0.87 for holes, against 0.92. Without silica, both were about twice as far off as predicting no change. Against internal photoemission, the conduction edges of insulators other than silica lay 0.5 eV too low on silicon, on average, and 0.5 eV too high on germanium. Barriers for holes were 0.7 eV too high on average, and Al₂O₃'s and HfO₂'s on silicon 0.9 to 2.3 eV too high. Nine of the alloy channels weren't compared, SiGe among them. The channel's gap, which the barrier for electrons subtracts, is unchecked, as are the density, the permittivity and the bonds.", "properties": {}}, "known_limit": "Where our DFT code holds a lanthanide's 4f shell in the core, it uses pslibrary's PAW files with an added f projector. That projector was set by agreement with VASP, so a repeat in VASP isn't wholly independent.", "caveats": ["The learned potential treated Er as Y. DFT has Er with its 4f shell in the core, so the edges leave out any 4f levels.", "By our own rule, a cell is partly crystallised if its cations' strongest Bragg peak is over half a perfect crystal's. Glassy ones have 0.15 to 0.4 of it, and some lie between.", "The hybrid's gaps of these glasses can miss those of real films by about 2 eV either way. Silica's is 9.9 eV against a measured 8.9 (Afanas'ev and Stesmans, 2000)."], "quench_ps": 14.4, "partly_crystallised": false, "density_g_cm3": 2.441, "optical_permittivity_zz": 2.137, "gap_ev": {"r2scan": 4.491, "hse06": 5.662, "dielectric_dependent_pbe0": 8.835, "dielectric_dependent_pbe0_with_vibrations": 9.194}, "cations": {"Er": {"anions_around": 7.333, "median_bond_angstrom": 2.322}, "P": {"anions_around": 4.0, "median_bond_angstrom": 1.573}}, "largest_force_left_ev_angstrom": 0.044, "structure_from_learned_potential": {"lattice_angstrom": [[12.619, 0.0, 0.0], [0.0, 12.619, 0.0], [0.0, 0.0, 12.619]], "sites_fractional": [["P", 0.3214, 0.3998, 0.3133], ["O", 0.1376, 0.0924, 0.9337], ["P", 0.2465, 0.9671, 0.4953], ["O", 0.3026, 0.3576, 0.4217], ["O", 0.3479, 0.0134, 0.4718], ["O", 0.2822, 0.1275, 0.0626], ["O", 0.27, 0.5449, 0.6665], ["O", 0.573, 0.533, 0.2978], ["O", 0.8516, 0.4886, 0.4726], ["P", 0.1612, 0.135, 0.0481], ["O", 0.4432, 0.3856, 0.2926], ["O", 0.518, 0.463, 0.1163], ["O", 0.5552, 0.8074, 0.9926], ["O", 0.3404, 0.3644, 0.6748], ["P", 0.5333, 0.4402, 0.2268], ["P", 0.1935, 0.5737, 0.3353], ["O", 0.5415, 0.9076, 0.2945], ["O", 0.9866, 0.4627, 0.022], ["P", 0.8786, 0.0637, 0.9544], ["P", 0.763, 0.8261, 0.7468], ["O", 0.2867, 0.9834, 0.8025], ["O", 0.3714, 0.7077, 0.4731], ["O", 0.6547, 0.6507, 0.1543], ["O", 0.6765, 0.85, 0.6734], ["O", 0.8178, 0.8004, 0.0723], ["O", 0.9358, 0.3163, 0.4458], ["O", 0.2138, 0.958, 0.6185], ["P", 0.7336, 0.3518, 0.2199], ["O", 0.9022, 0.5713, 0.6496], ["O", 0.0444, 0.0099, 0.2831], ["O", 0.9756, 0.8892, 0.1652], ["O", 0.937, 0.2958, 0.1506], ["O", 0.542, 0.3634, 0.8692], ["O", 0.566, 0.563, 0.9174], ["P", 0.4954, 0.9006, 0.0357], ["P", 0.2894, 0.4111, 0.9505], ["P", 0.3023, 0.765, 0.4024], ["O", 0.3501, 0.83, 0.3074], ["O", 0.3923, 0.9234, 0.9537], ["O", 0.4589, 0.2261, 0.0691], ["O", 0.0007, 0.8203, 0.9713], ["P", 0.2311, 0.0446, 0.7082], ["O", 0.2566, 0.3582, 0.2242], ["P", 0.9325, 0.8063, 0.078], ["O", 0.9865, 0.1326, 0.4268], ["O", 0.1528, 0.5292, 0.4378], ["O", 0.7827, 0.3606, 0.3372], ["O", 0.7012, 0.5208, 0.6047], ["O", 0.9515, 0.1008, 0.8589], ["P", 0.6144, 0.6551, 0.2661], ["P", 0.0701, 0.7123, 0.9944], ["O", 0.9611, 0.0162, 0.0332], ["O", 0.1112, 0.237, 0.069], ["P", 0.8684, 0.2051, 0.134], ["P", 0.9384, 0.5328, 0.9419], ["O", 0.2546, 0.4429, 0.8363], ["O", 0.8479, 0.1734, 0.016], ["P", 0.9576, 0.4698, 0.7056], ["P", 0.0697, 0.1356, 0.834], ["O", 0.274, 0.1462, 0.6777], ["P", 0.0421, 0.2469, 0.42], ["O", 0.1493, 0.0307, 0.4441], ["O", 0.0002, 0.7018, 0.1045], ["P", 0.4043, 0.9994, 0.856], ["O", 0.3942, 0.119, 0.9016], ["O", 0.5443, 0.0029, 0.0573], ["O", 0.1835, 0.7231, 0.0008], ["O", 0.0247, 0.6268, 0.9167], ["P", 0.0015, 0.0129, 0.1629], ["P", 0.812, 0.4979, 0.5924], ["O", 0.1087, 0.0512, 0.7508], ["O", 0.832, 0.5786, 0.9553], ["Er", 0.089, 0.3965, 0.1637], ["O", 0.6789, 0.6907, 0.3542], ["O", 0.874, 0.8601, 0.7357], ["O", 0.7592, 0.2278, 0.1887], ["P", 0.5009, 0.4699, 0.8847], ["P", 0.3305, 0.4679, 0.7327], ["O", 0.1194, 0.0434, 0.1242], ["Er", 0.6757, 0.6811, 0.9842], ["P", 0.8882, 0.411, 0.3818], ["P", 0.0298, 0.016, 0.4077], ["O", 0.6153, 0.3427, 0.2493], ["O", 0.1118, 0.2633, 0.5131], ["O", 0.7389, 0.7556, 0.8404], ["O", 0.0643, 0.4453, 0.6683], ["P", 0.3761, 0.1939, 0.9979], ["O", 0.3964, 0.4663, 0.9664], ["O", 0.8641, 0.3971, 0.6562], ["P", 0.4664, 0.8329, 0.2519], ["O", 0.2074, 0.4369, 0.0287], ["O", 0.7655, 0.4303, 0.143], ["O", 0.9436, 0.473, 0.8267], ["O", 0.9118, 0.1002, 0.1921], ["Er", 0.2104, 0.4072, 0.5588], ["O", 0.9553, 0.4601, 0.3018], ["O", 0.4254, 0.8535, 0.1342], ["O", 0.2235, 0.8502, 0.4562], ["O", 0.9677, 0.9327, 0.4546], ["O", 0.4969, 0.7107, 0.2564], ["O", 0.4345, 0.5136, 0.7811], ["O", 0.7882, 0.0023, 0.9223], ["O", 0.078, 0.269, 0.3107], ["O", 0.3074, 0.2848, 0.9428], ["O", 0.4909, 0.9873, 0.783], ["O", 0.3108, 0.5272, 0.3167], ["O", 0.1312, 0.5539, 0.2367], ["O", 0.0805, 0.2472, 0.8102], ["O", 0.213, 0.6974, 0.3425]]}, "structure_after_r2scan": {"lattice_angstrom": [[12.49, -0.253, 0.123], [-0.253, 12.007, 0.71], [0.123, 0.71, 11.987]], "sites_fractional": [["P", 0.3078, 0.368, 0.3424], ["O", 0.1452, 0.1011, 0.9448], ["P", 0.2547, 0.9704, 0.4845], ["O", 0.2749, 0.3073, 0.4531], ["O", 0.351, 0.0322, 0.4424], ["O", 0.2785, 0.1471, 0.0828], ["O", 0.2522, 0.5367, 0.6335], ["O", 0.5781, 0.5013, 0.2886], ["O", 0.8228, 0.465, 0.4622], ["P", 0.1578, 0.1506, 0.0601], ["O", 0.4335, 0.3539, 0.3326], ["O", 0.4596, 0.4446, 0.13], ["O", 0.582, 0.8417, 0.9678], ["O", 0.3353, 0.3641, 0.7108], ["P", 0.5099, 0.4109, 0.2349], ["P", 0.1879, 0.548, 0.3639], ["O", 0.5524, 0.8905, 0.3183], ["O", 0.9763, 0.456, 0.0277], ["P", 0.8846, 0.0717, 0.9472], ["P", 0.826, 0.8989, 0.7316], ["O", 0.3212, 0.0105, 0.7928], ["O", 0.3901, 0.704, 0.4993], ["O", 0.6374, 0.6375, 0.1185], ["O", 0.7575, 0.9552, 0.6475], ["O", 0.8296, 0.7859, 0.0629], ["O", 0.8998, 0.282, 0.4456], ["O", 0.2333, 0.9607, 0.6196], ["P", 0.71, 0.324, 0.2048], ["O", 0.8722, 0.5587, 0.6327], ["O", 0.014, 0.9596, 0.3037], ["O", 0.9907, 0.8594, 0.1604], ["O", 0.9311, 0.2664, 0.1762], ["O", 0.521, 0.4034, 0.8751], ["O", 0.571, 0.6155, 0.8695], ["P", 0.5364, 0.928, 0.0329], ["P", 0.2889, 0.464, 0.9619], ["P", 0.3125, 0.7497, 0.4214], ["O", 0.3579, 0.8059, 0.3028], ["O", 0.4319, 0.9767, 0.9588], ["O", 0.4722, 0.2179, 0.0735], ["O", 0.011, 0.823, 0.9486], ["P", 0.2464, 0.0572, 0.6968], ["O", 0.2507, 0.3442, 0.2395], ["P", 0.946, 0.7892, 0.0648], ["O", 0.9664, 0.0954, 0.4358], ["O", 0.1307, 0.4796, 0.46], ["O", 0.7543, 0.3423, 0.3261], ["O", 0.6698, 0.4894, 0.6013], ["O", 0.9679, 0.1307, 0.8529], ["P", 0.6221, 0.6311, 0.243], ["P", 0.0776, 0.7079, 0.9607], ["O", 0.9621, 0.01, 0.0318], ["O", 0.1078, 0.258, 0.061], ["P", 0.856, 0.181, 0.1444], ["P", 0.928, 0.5293, 0.9368], ["O", 0.2454, 0.4824, 0.8405], ["O", 0.8506, 0.174, 0.0145], ["P", 0.9319, 0.4569, 0.7022], ["P", 0.0918, 0.1439, 0.8288], ["O", 0.2714, 0.1689, 0.6404], ["P", 0.0132, 0.2214, 0.4412], ["O", 0.1478, 0.0233, 0.4351], ["O", 0.0137, 0.6788, 0.0847], ["P", 0.4271, 0.063, 0.852], ["O", 0.3713, 0.1692, 0.8962], ["O", 0.6024, 0.0181, 0.0702], ["O", 0.1924, 0.7232, 0.951], ["O", 0.0222, 0.6234, 0.8875], ["P", 0.9905, 0.9899, 0.1734], ["P", 0.7822, 0.4733, 0.5871], ["O", 0.1292, 0.0494, 0.7591], ["O", 0.8281, 0.5874, 0.9497], ["Er", 0.0816, 0.3977, 0.1785], ["O", 0.7082, 0.6587, 0.3162], ["O", 0.9399, 0.9284, 0.7467], ["O", 0.7402, 0.1954, 0.1908], ["P", 0.4925, 0.5203, 0.8628], ["P", 0.3194, 0.4845, 0.724], ["O", 0.1055, 0.0546, 0.1495], ["Er", 0.6917, 0.7097, 0.95], ["P", 0.8613, 0.3892, 0.3733], ["P", 0.0244, 0.9818, 0.4304], ["O", 0.5893, 0.3079, 0.2356], ["O", 0.0628, 0.2278, 0.5515], ["O", 0.7799, 0.7978, 0.8077], ["O", 0.0412, 0.4382, 0.6687], ["P", 0.3766, 0.2244, 0.0092], ["O", 0.3932, 0.5382, 0.9535], ["O", 0.84, 0.3719, 0.6642], ["P", 0.4829, 0.8198, 0.2595], ["O", 0.2069, 0.4829, 0.0458], ["O", 0.7469, 0.4046, 0.1121], ["O", 0.9149, 0.4599, 0.8298], ["O", 0.8863, 0.0588, 0.1992], ["Er", 0.1906, 0.3509, 0.6013], ["O", 0.9366, 0.4484, 0.2903], ["O", 0.4603, 0.8595, 0.1321], ["O", 0.2385, 0.8444, 0.464], ["O", 0.9902, 0.8863, 0.5082], ["O", 0.51, 0.6921, 0.2626], ["O", 0.4238, 0.5534, 0.7495], ["O", 0.7951, 0.0129, 0.9037], ["O", 0.0705, 0.2634, 0.335], ["O", 0.3173, 0.3342, 0.9762], ["O", 0.5183, 0.089, 0.7774], ["O", 0.3058, 0.5013, 0.3513], ["O", 0.1348, 0.5515, 0.2534], ["O", 0.1242, 0.258, 0.7829], ["O", 0.2149, 0.6734, 0.3877]]}, "run_times": ["r²SCAN and HSE06 on the channel's crystal in our DFT code (8 atoms): 26 s on 16 vCPUs (Intel Xeon).", "melt, quench and vibrations of the glass with PET-MAD, 6 runs (109 atoms): 1,212 to 2,873 s each on 4 vCPUs (AMD EPYC, Intel Xeon).", "r²SCAN relaxation of the glass in our DFT code, 6 runs (109 atoms): 379 to 1,622 s each on 16 vCPUs (AMD EPYC, Intel Xeon).", "levels of the glass in our DFT code, once with HSE06 and twice with dielectric-dependent PBE0, 6 runs (109 atoms): 255 to 710 s each on 16 vCPUs (AMD EPYC, Intel Xeon).", "melt and quench of the insulator on the channel with PET-MAD, 10 runs (226 atoms): 521 to 1,642 s each on 16 vCPUs (AMD EPYC, Intel Xeon).", "r²SCAN relaxation of the stack in our DFT code, 10 runs (226 atoms): 182 to 463 s each on 16 vCPUs (AMD EPYC, Intel Xeon)."]}